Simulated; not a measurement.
{"formula": "AgGaGeO4", "space_group": "I-4", "property": "electronic permittivity and Born charges", "method": {"name": "HSE06 perturbation theory, with the ions held, on the structure from r²SCAN", "program": "dft", "known_error": "In our tests of HSE06 on 19 crystals without moments, the electronic permittivity was typically 2% from the measured one, and at worst 35% too low."}, "notes": ["The indices and the reflectance, at normal incidence, hold well below the gap and above the vibrations, and the polarisability is by Clausius and Mossotti's relation. A single permittivity is a mean over directions, and the single index and the reflectance follow from the mean electronic permittivity. The principal indices are listed lowest first, and the birefringence is their spread.", "Tensors have x along a and y in the plane of a and b, and a Born tensor is that of the atom at its site's listed position, with a row for each direction of the field.", "The structure's stability wasn't tested in HSE06.", "The remaining notes are on the crystal's structure and ground state.", "r²SCAN puts Cu's and Ag's filled d levels too high, so such a compound's gap is typically 0.8 to 1.5 eV too narrow, and can close."], "structure": {"cell": {"a": 5.148, "c": 7.786}, "sites": [["Ag", "2a", 0, 0, 0], ["Ga", "2b", 0, 0, 0.5], ["Ge", "2c", 0, 0.5, 0.25], ["O", "8g", 0.1525, 0.2603, 0.3738]], "relaxed_in": "r²SCAN", "starting_structure": "a calculated one from the Alexandria database"}, "values": {"electronic_permittivity": 3.11, "refractive_index": 1.76, "principal_refractive_indices": [1.749, 1.77, 1.77], "birefringence": 0.02, "reflectance_below_the_gap": 0.076, "electronic_polarisability_Å3_per_formula_unit": 10.2, "electronic_permittivity_tensor": [[3.13, 0, 0], [0, 3.13, 0], [0, 0, 3.06]], "born_charges_e": [{"site": "Ag", "mean": 1.29, "tensor": [[1.39, 0.12, 0], [-0.12, 1.39, 0], [0, 0, 1.1]]}, {"site": "Ga", "mean": 2.92, "tensor": [[2.99, -0.34, 0], [0.34, 2.99, 0], [0, 0, 2.78]]}, {"site": "Ge", "mean": 3.26, "tensor": [[3.12, 0.25, 0], [-0.25, 3.12, 0], [0, 0, 3.55]]}, {"site": "O", "mean": -1.87, "tensor": [[-1.57, -0.17, -0.25], [-0.15, -2.18, 0.64], [-0.23, 0.63, -1.86]]}]}, "ground_state": {"method": "r²SCAN", "program": "dft", "energy_above_hull_meV_per_atom": 67, "magnetic_order": "none"}, "run_times": {"this_property": ["HSE06 single point (7 atoms, 4×4×4 k-mesh): 12 s on 16 vCPUs (Intel Xeon).", "HSE06 DFPT permittivity and Born charges with their ground state (7 atoms, 4×4×4 k-mesh, further k-points of its own for the field's response): 37 s on 16 vCPUs (Intel Xeon).", "Together these used 13 vCPU-minutes."]}}